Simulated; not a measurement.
{"step": "RhCl(CO)2* → RhCl(CO)* + CO*", "covered_by": "C2H5*, 5 in the cell, or 5.0 a nm²", "face": "Rh(111)", "about": "Part of a network of reactions for the thermal atomic layer deposition of Rh on itself. The slab was cut from the crystal at rev-vdW-DF2's lattice (a = 3.811 Å), and is 6.6 Å thick, with its lowest 50% of atoms held. In rev-vdW-DF2's tests of this slab with Cl, CO and an adatom, a finer k-mesh than the energies' moved an energy of adsorption by up to 0.01 eV (0.6%), a wider cell (where the site was the same) by 0.04 eV (2.1%), and more held layers by 0.06 eV (3.0%), where the percentages are of those energies' mean size. The clean slab has no moment in rev-vdW-DF2, but r²SCAN+rVV10 has a magnetic state that is 3 meV an atom lower, which isn't used.", "method": "Plane-wave PAW DFT in our DFT code. rev-vdW-DF2 made the structures and vibrations, from starts that learned potentials proposed, and r²SCAN+rVV10, optB88-vdW and RPBE are single points on those structures. optB88-vdW is close kin to rev-vdW-DF2, so their agreement shows little. RPBE has no dispersion, so it binds large fragments too weakly, to the slab and to each other. A star marks what is adsorbed. Energies are electronic, with no zero-point energy unless they say so. PET-MAD ran with D3 dispersion. The slab is Rh64, with its lowest 32 atoms held, in a cell of 1.01 nm² by 25 Å, with a dipole correction. Its k-mesh is 2×2 shifted for structures and 3×3 shifted for energies, which are extrapolated from a Gaussian smearing of 0.2 eV. Each energy had a search for lower electronic states. rev-vdW-DF2's also tested for a magnet, and the other methods have spin only where it found one. In a bond or a structure the slab's atoms are marked (s) and the layer's (l), and z is from the slab's highest atom under the layer alone. Atoms count as bonded within 1.22 times the sum of their covalent radii plus 0.1 Å, and hollows of different stacking aren't told apart. Wavenumbers are with the slab held still, so by the reduced mass the stretch of a bond to one of its atoms is too low, by up to about half where that atom is much the lighter. The layer is held still too, so the stretch of a heavy atom's bond to one of its light atoms can be several times too low. The layer's copies are spectators, and whatever the equation names is added to them. Every structure has that same count, which stay whole on the slab but are arranged anew, and its energy is taken against the layer alone, as its own search arranged it, which needn't be the lowest way. What is added can squeeze the spectators into the rest of a small cell, which can cost more than on a wide face at this coverage. Only a metal atom that is added, bare or in a complex, may bond to spectators, and not if one of its ligands is their like. Any other bond to one counts as another species, and so as another step. Whether such a layer would form, or last at a process's temperature, isn't tested here. Each reactant and product is at its lowest found, in a cell of its own with the whole layer. But RhCl(CO)2* was sought by landing the free molecule, so a lower form may lie behind a barrier. A path may pass through such a form, and the values still count from the given one.", "the_layer_alone_in_rev-vdW-DF2": {"copies_by_their_bonds": {"C to 1 Rh": 5}}, "search": "The learned potential PET-MAD began 18 scans and 40 guesses with the bonds half made, tried tops in 80 further arrangements of the spectators, and refined the lowest. DFT tried 3 of its lowest paths, and a lower one may exist. Moves between sites, of the spectators too, are taken to be faster than the step.", "known_errors": ["Against 15 barriers of small molecules on Ru, Rh, Ir and NiAl, derived from measurements (three are those of functionals that match molecular beams, one of them RPBE), the mean absolute error was 0.41 eV (46% of the mean size) in rev-vdW-DF2, 0.50 (55%) in r²SCAN+rVV10, 0.35 (39%) in optB88-vdW and 0.16 (18%) in RPBE. On average rev-vdW-DF2 put the 7 from the gas 0.56 eV (77%) too low, the 5 splittings on the surface 0.29 eV (31%) too low and the 3 recombinations 0.28 eV (22%) too high. In rev-vdW-DF2, 29 differences between them of over 0.2 eV (0.87 on average) were 58% off, and 86% had the right sign. So rev-vdW-DF2 missed our pass mark (0.2 eV and 25%, with differences under 50% off and 85% right in sign). RPBE met it. Trends between faces are barely tested. No measured case had a halogen, a precursor or a large ligand, or was on Mo or a silicide.", "In all 26 whole reactions that were checked against tabulated enthalpies (of metal halides, carbonyls and RuO₄), all four methods put the way from the gaseous precursor to the film too far uphill, by a mean 1.6 to 1.9 eV a molecule (47% to 57% of the mean size). Their spread doesn't show this error, and how it's shared among the steps is unknown.", "That check is of clean faces. Among spectators only two values were checked, water's binding among O on Ru and CO's barrier to burning among O on Rh (with 0.44 of a layer, against the measured 0.5), and the mean absolute error was 0.18 eV (20% of the mean size) in rev-vdW-DF2, 0.33 (37%) in r²SCAN+rVV10, 0.18 (21%) in optB88-vdW and 0.27 (30%) in RPBE. These are too few for a pass.", "A lower arrangement may exist. A fragment that is no step's reactant has seldom had such a start.", "Of 161 random states and tops on covered faces, a search twice as long from another seed found one lower by over 0.1 eV for 29 (18%), by 1.12 eV at most, and only a higher one for 25. It found one for 1 of the 2 that had none.", "In 14 random cases with no spin in the narrower cells, VASP's r²SCAN+rVV10 gave the saddles' heights over their two ends within 0.008 eV of this program's on average (1.0% of their mean size), and 0.04 eV at worst."], "top_above_the_reactants_eV": {"covered": {"r²SCAN+rVV10": -0.01, "optB88-vdW": 0.07, "RPBE": 0.1}, "clean": {"rev-vdW-DF2": 0.29, "r²SCAN+rVV10": 0.31, "optB88-vdW": 0.27, "RPBE": 0.26}}, "top_above_the_free_molecule_eV": {"covered": {"rev-vdW-DF2": -2.3, "r²SCAN+rVV10": -2.85, "optB88-vdW": -2.17, "RPBE": 0.13, "range": "2.98 eV, 160% of their mean size (0.68 eV without RPBE)", "signs": "differ, but only by RPBE's"}, "clean": {"rev-vdW-DF2": -3.29, "r²SCAN+rVV10": -3.82, "optB88-vdW": -3.26, "RPBE": -1.66}}, "rise_of_the_top_from_the_clean_face_eV": {"r²SCAN+rVV10": 0.98, "optB88-vdW": 1.09, "RPBE": 1.79, "signs": "agree"}, "entrance": "PET-MAD pressed the molecule through the layer onto the slab and lifted it off in several ways, and DFT relaxed only the highest point of the lowest one or two, with the height of its centre held and springs that keep its bonds from stretching far, which can raise it. A point whose layer then moved by over 0.8 Å is passed over, so the easiest way in may be lower. It lay 5.7 Å from the slab, and at -0.15 eV against the free molecule in rev-vdW-DF2. So no clear barrier over the gas was seen, but the potential may hide one further in. The layer moved by up to 0.4 Å in that relaxation, so a point further in may lie higher.", "rates": {"about": "By transition-state theory, at kT/h over the highest in free energy of the top and the two sides, with no tunnelling, diffusion or count of equivalent paths. Where two fragments meet, a constant is per site, and is to be multiplied by both coverages. The adsorbate's atoms vibrate harmonically on a rigid slab, with imaginary modes and those under 50 cm⁻¹ raised to that, which understates the entropy of what is loosely bound. They leave out the layer's own vibrations and the entropy of its arrangements. The products apart have no energy here, so no rise to them is counted.", "°C": [200, 300, 400], "forward": {"rev-vdW-DF2_zero_point_change_to_the_top_eV": -0.03, "rev-vdW-DF2_prefactor_over_the_top_at_300_°C_per_s": "2.2e+12", "log10_rate_constant_per_s": {"rev-vdW-DF2": [12.2, 12.3, 12.3], "r²SCAN+rVV10": [12.7, 12.7, 12.6], "optB88-vdW": [11.9, 12.0, 12.0], "RPBE": [11.6, 11.7, 11.8], "range": [1.1, 1.0, 0.8], "range_without_RPBE": [0.8, 0.7, 0.6]}}, "from_the_gas": {"about": "Of an ideal gas that is trapped at every collision, and then either leaves or takes this step, on 15 sites a nm². It assumes a free way to where the path begins, which may be a ready hole in the layer, so the real chance may be orders of magnitude lower.", "collisions_per_site_and_s_at_10_Pa": [5800.0, 5300.0, 4900.0], "log10_chance_per_collision_if_the_way_in_is_free": {"rev-vdW-DF2": [0.0, 0.0, 0.0], "r²SCAN+rVV10": [0.0, 0.0, 0.0], "optB88-vdW": [0.0, 0.0, 0.0], "RPBE": [-8.3, -7.9, -7.6], "range": [8.3, 7.9, 7.6], "range_without_RPBE": [0.0, 0.0, 0.0]}}}, "in_rev-vdW-DF2": {"apart": {"RhCl(CO)2*": "Rh to 3 Rh; C to 1 Rh; Cl to 2 Rh"}, "along_the_path": {"before": {"eV_against_the_top_on_the_structures_mesh": -0.08, "parting_Rh1–O3_Å": 2.28, "bonded": "Rh to 3 Rh; C to 3 Rh; C to 1 Rh"}, "top": {"eV_against_the_top_on_the_structures_mesh": 0.0, "parting_Rh1–O3_Å": 2.4, "bonded": "Rh to 3 Rh; C to 3 Rh; C to 1 Rh"}, "after": {"eV_against_the_top_on_the_structures_mesh": -0.3, "parting_Rh1–O3_Å": 3.25, "bonded": "Rh to 3 Rh; C to 3 Rh; C to 1 Rh"}}, "at_the_top": {"bonds_to_the_slab_Å": {"Rh1–Rh(s)": [2.58, 2.61, 2.71], "C2–Rh(s)": [1.94, 2.0, 2.52], "C4–Rh(s)": [2.06]}, "own_bonds_Å": {"C2–O3": 1.21, "Rh1–C4": 1.89, "C4–O5": 1.19, "Rh1–Cl6": 2.29}, "bader_charge_e": -0.78, "bader_charges_e": {"Rh1": 0.45, "C2": 0.66, "O3": -1.1, "C4": 0.79, "O5": -1.11, "Cl6": -0.46}, "work_function_eV": {"the_layer_alone": 4.33, "with_it": 5.37}, "wavenumbers_cm-1": "55 69 88 96 118 133 149 226 243 303 332 393 402 429 458 526 1607 1731", "to_the_nearest_spectators_Å": ["O5–H(l) 2.27", "O3–H(l) 2.29", "Rh1–H(l) 2.82"], "structure_Å": "Rh1 0.00 0.00 2.03; C2 0.74 -2.47 1.29; O3 0.71 -2.25 2.48; C4 -1.09 1.53 1.89; O5 -1.51 2.39 2.60; Cl6 0.60 0.42 4.20; Rh(s) 1.18 0.90 -0.12; Rh(s) -0.19 -1.41 -0.13; Rh(s) -1.53 0.91 -0.02; Rh(s) 2.56 -1.45 -0.14; Rh(s) 1.18 -3.76 -0.09; H(l) -3.38 3.30 1.71; H(l) 2.73 -3.05 3.20; H(l) -1.99 -1.97 2.42"}}, "doubts": ["Some of these results are doubtful; see the notes after them."], "notes_on_the_results": {"doubts": ["On a rigid slab the saddle has no imaginary mode, so its lowest one is left out of the rates."]}, "run_times": ["a search for a fragment's layers with the learned potential PET-MAD (141 atoms): 3,380 s on 16 vCPUs (AMD EPYC).", "anneals by molecular dynamics, and relaxations with a learned potential, and not DFT (99 atoms): 88 s on one shared H100.", "relaxations with a learned potential, and not DFT (99 atoms): 2 s on one shared H100.", "rev-vdW-DF2 relaxation of a slab in our DFT code, 5 runs (99 atoms): 61 to 292 s each on 16 vCPUs (AMD EPYC, Intel Xeon).", "rev-vdW-DF2 single point on a slab in our DFT code, with a search for lower electronic states, 3 runs (99 to 105 atoms): 55 to 365 s each on 16 vCPUs (AMD EPYC, Intel Xeon).", "a search for a fragment's poses with the learned potential PET-MAD (70 atoms): 605 s on 16 vCPUs (AMD EPYC).", "a search for a step's saddles with the learned potential PET-MAD, 2 runs (70 to 105 atoms): 516 to 3,708 s each on 16 vCPUs (AMD EPYC, Intel Xeon).", "a search for a fragment's poses among spectators with the learned potential PET-MAD (105 atoms): 1,641 s on 16 vCPUs (Intel Xeon).", "rev-vdW-DF2 search for a saddle and its ends in our DFT code, with the learned potential PET-MAD choosing the steps (105 atoms): 1,250 s on 16 vCPUs (AMD EPYC).", "r²SCAN+rVV10 single point on a slab in our DFT code, with a search for lower electronic states, 2 runs (99 to 105 atoms): 128 to 235 s each on 16 vCPUs (AMD EPYC).", "optB88-vdW single point on a slab in our DFT code, with a search for lower electronic states, 2 runs (99 to 105 atoms): 58 to 186 s each on 16 vCPUs (AMD EPYC, Intel Xeon).", "RPBE single point on a slab in our DFT code, with a search for lower electronic states, 2 runs (99 to 105 atoms): 36 to 46 s each on 16 vCPUs (AMD EPYC).", "rev-vdW-DF2 force constants of an adsorbate by finite differences in our DFT code (105 atoms): 569 s on 16 vCPUs (AMD EPYC)."]}